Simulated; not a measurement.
{"formula": "GdHI2", "space_group": "P6_3/mmc", "property": "magnetic ground state among collinear orders", "method": {"name": "r²SCAN+rVV10", "program": "dft", "known_error": "On compounds whose moments are Gd's in our tests, it told rightly whether a magnet has a net moment or is an antiferromagnet in 74 of 88, and gave a net moment to 14 of the 68 antiferromagnets. Its competing phases and elements may have used any of our builds. Put on one zero, their energies agreed within 0.13 meV per atom in nine of ten, but about one magnetic run in fifty ended in another state."}, "notes": ["The moments are spins alone, and a site's is that within a sphere whose radius is about 0.4 of its atom's shortest bond.", "The values with spin–orbit coupling rest on a further run, with no atom moved and the spins started along c. All the others leave it out.", "The gap of a halide in r²SCAN+rVV10 is typically 25 to 35% too narrow, by our tests.", "With spin–orbit coupling a gap in r²SCAN+rVV10 is usually too narrow, so it needn't be nearer the real one than the gap without.", "The nearest spins form triangles, whose three spins can't all be opposed. So a non-collinear order, which this search leaves out, may be lower."], "caution": "Some of these results are doubtful; see the notes after them.", "structure": {"cell": {"a": 4.02, "c": 15.451}, "sites": [["Gd", "2b", 0, 0, 0.25], ["H", "2c", "1/3", "2/3", 0.25], ["I", "4f", "1/3", "2/3", 0.6126]], "relaxed_in": "r²SCAN+rVV10", "starting_structure": "a calculated one from the Open Quantum Materials Database"}, "values": {"magnetic_order": "antiferromagnetic", "kind_of_order_is_decided_in_this_method": true, "net_moment_μB_per_formula_unit": 0.0, "site_moments_μB": {"Gd": [6.89, -6.89]}, "with_spin_orbit": {"sizes_of_spin_moments_μB": {"Gd": 6.86}}, "without_it_on_the_same_k_points": {"sizes_of_spin_moments_μB": {"Gd": 6.89}}, "list_of_orders": [{"order": "the ground state's order (spins opposed in 2/3 of the Gd–Gd pairs at 4.02 Å, 1/3 at 6.96 Å and all at 7.73 Å)", "energy_meV_per_magnetic_atom": -2.2}, {"order": "spins opposed in 2/3 of the Gd–Gd pairs at 4.02 Å, 1/3 at 6.96 Å and none at 7.73 Å", "energy_meV_per_magnetic_atom": -2.2}, {"order": "spins opposed in 2/3 of the Gd–Gd pairs at 4.02 Å, 2/3 at 6.96 Å and none at 7.73 Å", "energy_meV_per_magnetic_atom": -2.1}, {"order": "spins opposed in 2/3 of the Gd–Gd pairs at 4.02 Å, 2/3 at 6.96 Å and half at 7.73 Å", "energy_meV_per_magnetic_atom": -2.1}, {"order": "parallel spins", "energy_meV_per_magnetic_atom": 0}]}, "ground_state": {"method": "r²SCAN+rVV10", "program": "dft", "energy_above_hull_meV_per_atom": 0}, "notes_on_the_results": {"notes": ["By their coarse meshes of k-points, the list's energies can be several meV off.", "Spins are opposed in 2/3 of the Gd–Gd pairs at 4.02 Å.", "This is the lowest state found from eight collinear starts. The list's distances and energies, per Gd, are from rougher runs with fewer k-points, on the structure relaxed from parallel spins. With the full k-points, and relaxed only where that promised a gain, this state lies 2.2 meV per Gd below parallel spins. Relaxing this order promised next to no gain, so its structure is the one to which the parallel start relaxed. The list leaves out further states, from −2.1 up.", "The ground state's band edges weren't searched for again with spin–orbit coupling, so its gap with that may be too wide."]}}